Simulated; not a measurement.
{"material": "amorphous Si₈₇B₁₃ oxide", "family": "silicate glasses and oxynitrides", "design": {"base": "Si", "second": "B", "second_percent": 13, "third": null, "third_percent": 0, "fourth": null, "fourth_percent": 0, "nitrogen": 0}, "nominal_atomic_percent": {"B": 4.43, "O": 65.93, "Si": 29.64}, "method": "One cell of this glass, which learned potentials quenched from the melt and DFT then relaxed. One cell's values scatter about the glass's. Springs kept the hot anions from pairing. So fast a quench leaves more disorder than a real glass has, and the composition may really crystallise or unmix. VASP then calculated the cells in r²SCAN+rVV10 at one k-point, without spin. A cell counts as relaxed if no force is over 0.15 eV/Å. A learned potential proposes how the ions follow a strain or a field, and directions in which it slides are pinned. That can leave one cell's modulus a fifth too high. The moduli are Voigt's averages, an upper bound. Neighbours are counted within 1.32 times the cation's usual distance to its three nearest anions, and their means are over the cations. The mean bond length averages each kind of bond's median. The formation energy is from the elements' crystals and molecules, whose runs had their own cutoff and k-meshes, with no correction. The electrons' responses are plain r²SCAN's. The spectrum is of independent electrons on a finer mesh, with the empty bands raised by HSE06's shift. Tauc's line is fitted where α is 30,000 to 200,000 per cm, and no gap is given where it ends well below the cells' lowest transitions. The index is at 633 nm, from ε∞ in a finite field, with that spectrum's dispersion.", "check_against_measurements": {"summary": "Against measurements on dense films and bulk glasses of oxides and oxynitrides, this method's mean error, and its root-mean-square error in a change, were: density 1% low and 5% (45 cases); Young's modulus 18% low and 21% (29 cases); index 1% high and 3% (34 cases); dielectric constant κ 3% low and 37% (76 cases); Tauc gap 13% low and 23% (31 cases, and 1 with no value). Over amorphous materials of all sorts, they were 1% high and 2% for 50 bond lengths, and 1% high and 13% for 53 coordination numbers. No formation energy or thermal conductivity was compared.", "properties": {"density": {"bar": "met", "least_change_taken_as_resolved": "12%"}, "Young's modulus": {"bar": "missed, with an error in a change of 21% (23% among films), against a bar of 11% and 64% for predicting no change", "least_change_taken_as_resolved": "26%"}, "refractive index": {"bar": "missed, with an error in a change of 4.1% among films, against a bar of 3.5% and 19% for predicting no change", "least_change_taken_as_resolved": "7%"}, "dielectric constant κ": {"bar": "missed, with an error in a change of 37% (45% among films), against a bar of 15% and 90% for predicting no change", "least_change_taken_as_resolved": "57%"}, "Tauc gap": {"bar": "missed, with an error in a change of 23%, against a bar of 9% and 39% for predicting no change", "least_change_taken_as_resolved": "26%"}, "mean bond length": {"bar": "missed, with an error in a change of 2.7% among films, against a bar of 2% and 22% for predicting no change", "least_change_taken_as_resolved": "4%"}, "mean coordination number": {"bar": "missed, with an error in a change of 13% (15% among films), against a bar of 10% and 69% for predicting no change", "least_change_taken_as_resolved": "17%"}}}, "caution": "Some of these results are doubtful; see the notes after them.", "atoms_in_the_cell": {"B": 4, "O": 66, "Si": 30}, "density_g_per_cm3": 2.089, "youngs_modulus_gpa": 56.397, "mean_coordination": 3.882, "mean_bond_length_angstrom": 1.599, "formation_energy_ev_per_atom": -2.912, "static_dielectric_constant": 3.499, "refractive_index": 1.44, "tauc_gap_ev": 8.356, "bulk_modulus_gpa": 29.775, "shear_modulus_gpa": 23.81, "electronic_dielectric_constant": 2.054, "hse06_gap_between_levels_at_gamma_ev": 7.316, "failures": [], "structure_from_the_learned_potential": {"cubic_cell_side_angstrom": 11.543, "positions_angstrom": {"B": [[1.984, 5.504, 7.378], [3.699, 9.702, 5.83], [2.502, 8.376, 1.01], [9.837, 0.306, 6.473]], "O": [[2.366, 7.878, 2.266], [10.363, 4.278, 3.082], [3.047, 9.611, 0.793], [9.633, 0.027, 5.124], [4.231, 10.194, 6.998], [1.987, 1.088, 5.068], [10.645, 1.608, 10.378], [3.356, 8.392, 5.805], [7.832, 6.209, 6.364], [8.308, 0.592, 9.294], [9.096, 7.55, 1.772], [3.218, 11.413, 10.248], [2.106, 2.339, 9.808], [3.083, 5.86, 6.649], [6.388, 5.887, 2.556], [2.043, 7.601, 11.509], [3.386, 3.316, 1.668], [6.787, 7.828, 4.557], [2.396, 4.593, 11.016], [0.94, 9.262, 9.82], [4.299, 5.674, 0.895], [4.743, 3.444, 11.041], [9.291, 7.164, 4.372], [9.705, 9.592, 3.244], [6.602, 2.498, 9.561], [1.917, 6.623, 4.468], [10.003, 10.797, 7.336], [8.637, 3.988, 7.522], [4.006, 1.387, 3.435], [8.804, 3.115, 5.021], [8.812, 6.697, 10.824], [4.667, 0.99, 5.892], [0.115, 3.27, 0.938], [3.272, 0.97, 7.935], [1.538, 1.768, 2.616], [0.222, 11.261, 3.604], [10.29, 10.667, 10.259], [10.967, 8.043, 0.012], [0.477, 6.721, 9.547], [5.194, 7.874, 2.248], [9.261, 3.239, 0.12], [1.143, 5.38, 2.324], [11.117, 2.148, 4.278], [6.311, 6.999, 11.409], [9.872, 1.599, 6.915], [11.074, 9.425, 5.411], [0.948, 0.138, 8.977], [8.665, 8.708, 6.37], [10.961, 8.332, 7.741], [4.572, 6.465, 4.527], [2.098, 4.562, 8.364], [9.836, 6.098, 8.146], [3.319, 0.679, 1.079], [0.02, 3.951, 9.989], [8.921, 2.155, 2.567], [11.442, 7.583, 2.999], [7.298, 5.978, 8.897], [7.369, 1.856, 7.07], [6.882, 2.381, 0.731], [7.075, 4.623, 11.076], [10.583, 5.589, 0.812], [1.034, 11.161, 0.052], [8.793, 0.649, 0.376], [0.766, 6.09, 7.095], [5.83, 0.276, 8.297], [3.5, 10.523, 4.74]], "Si": [[0.737, 7.89, 10.619], [9.888, 7.977, 3.114], [10.154, 9.279, 6.745], [11.27, 6.789, 8.113], [1.339, 6.856, 2.994], [9.45, 0.489, 10.438], [8.118, 7.491, 5.429], [4.552, 0.215, 7.319], [2.38, 0.854, 9.245], [7.043, 1.307, 8.569], [3.548, 0.626, 4.779], [3.088, 1.824, 2.172], [8.38, 5.568, 7.744], [9.849, 6.972, 0.467], [10.79, 3.05, 11.102], [1.645, 3.892, 9.763], [8.458, 2.113, 1.016], [3.681, 4.27, 0.398], [5.752, 7.041, 3.581], [2.666, 11.061, 0.195], [7.353, 6.096, 10.522], [8.686, 2.678, 6.582], [0.363, 10.728, 10.154], [0.823, 1.195, 3.927], [3.237, 6.853, 5.362], [11.352, 4.605, 1.83], [5.577, 6.59, 1.266], [10.542, 10.484, 4.293], [6.326, 3.206, 10.981], [9.785, 2.905, 3.738]]}}, "structure_relaxed_by_dft": {"cubic_cell_side_angstrom": 11.556, "positions_angstrom": {"B": [[1.99, 5.499, 7.389], [3.687, 9.713, 5.849], [2.498, 8.39, 1.009], [9.854, 0.302, 6.489]], "O": [[2.37, 7.879, 2.262], [10.381, 4.283, 3.08], [3.037, 9.63, 0.791], [9.653, 0.016, 5.137], [4.207, 10.218, 7.022], [1.981, 1.098, 5.077], [10.651, 1.618, 10.375], [3.379, 8.394, 5.819], [7.864, 6.217, 6.372], [8.316, 0.592, 9.297], [9.113, 7.554, 1.772], [3.209, 11.436, 10.258], [2.094, 2.345, 9.835], [3.085, 5.864, 6.652], [6.408, 5.897, 2.553], [2.039, 7.617, 11.519], [3.394, 3.323, 1.676], [6.802, 7.827, 4.563], [2.396, 4.601, 11.041], [0.935, 9.275, 9.824], [4.302, 5.688, 0.904], [4.751, 3.459, 11.061], [9.313, 7.175, 4.376], [9.732, 9.6, 3.248], [6.616, 2.502, 9.58], [1.924, 6.641, 4.473], [10.024, 10.804, 7.352], [8.647, 3.988, 7.531], [4.001, 1.374, 3.437], [8.82, 3.122, 5.028], [8.824, 6.69, 10.845], [4.661, 0.99, 5.901], [0.118, 3.271, 0.935], [3.266, 0.988, 7.948], [1.537, 1.784, 2.622], [0.225, 11.28, 3.606], [10.298, 10.682, 10.268], [10.979, 8.049, 0.004], [0.483, 6.725, 9.557], [5.201, 7.884, 2.253], [9.274, 3.246, 0.119], [1.156, 5.381, 2.327], [11.124, 2.15, 4.282], [6.318, 7.003, 11.422], [9.882, 1.6, 6.925], [11.103, 9.438, 5.421], [0.942, 0.141, 8.983], [8.686, 8.722, 6.366], [10.974, 8.324, 7.744], [4.579, 6.47, 4.524], [2.116, 4.572, 8.388], [9.853, 6.089, 8.169], [3.307, 0.691, 1.074], [0.02, 3.967, 10.002], [8.938, 2.156, 2.568], [11.46, 7.584, 2.993], [7.314, 5.983, 8.909], [7.38, 1.857, 7.08], [6.89, 2.388, 0.737], [7.086, 4.627, 11.092], [10.609, 5.596, 0.809], [1.026, 11.177, 0.046], [8.807, 0.658, 0.368], [0.764, 6.075, 7.107], [5.824, 0.29, 8.31], [3.484, 10.535, 4.756]], "Si": [[0.737, 7.9, 10.624], [9.908, 7.984, 3.112], [10.176, 9.287, 6.755], [11.285, 6.783, 8.124], [1.345, 6.86, 2.998], [9.459, 0.493, 10.44], [8.137, 7.498, 5.433], [4.544, 0.224, 7.335], [2.37, 0.867, 9.256], [7.048, 1.311, 8.58], [3.54, 0.625, 4.788], [3.087, 1.829, 2.175], [8.395, 5.567, 7.756], [9.866, 6.975, 0.467], [10.804, 3.055, 11.112], [1.646, 3.903, 9.781], [8.469, 2.118, 1.016], [3.684, 4.281, 0.406], [5.764, 7.046, 3.584], [2.66, 11.081, 0.193], [7.362, 6.1, 10.535], [8.697, 2.679, 6.59], [0.356, 10.74, 10.159], [0.82, 1.204, 3.931], [3.246, 6.86, 5.368], [11.375, 4.609, 1.829], [5.586, 6.6, 1.268], [10.566, 10.494, 4.301], [6.333, 3.211, 10.997], [9.795, 2.913, 3.739]]}}, "notes_on_the_results": {"known_limit": "Over the 6 cells of amorphous Si₈₇B₁₃ oxide, 2 of the 26 B atoms have only two neighbours. The learned potential's fast quench often leaves such atoms, so boron's coordination here, and the properties that depend on it, needn't be a real glass's."}, "run_times": ["melt and quench on the learned potential PET-MAD-S 1.6 (with VASP's single points, to correct its pressure), 5 runs (97 to 102 atoms): 2,701 to 5,239 s each on 4 vCPUs (AMD EPYC, Intel Xeon).", "r²SCAN+rVV10 relaxation in VASP, 6 runs (97 to 102 atoms): 236 to 524 s each on 16 vCPUs (AMD EPYC, Intel Xeon).", "r²SCAN response to a field in VASP, 4 runs (97 to 102 atoms): 847 to 1,665 s each on 16 vCPUs (AMD EPYC, Intel Xeon).", "r²SCAN response to a field in VASP (again, by damped steps, as the Born charges had missed their sum rule), 4 runs (97 to 102 atoms): 1,022 to 1,862 s each on 16 vCPUs (AMD EPYC, Intel Xeon).", "r²SCAN+rVV10 force constants in VASP, 4 runs (97 to 102 atoms): 443 to 650 s each on 16 vCPUs (AMD EPYC).", "r²SCAN+rVV10 elastic constants in VASP, 6 runs (97 to 102 atoms): 584 to 1,221 s each on 16 vCPUs (AMD EPYC, Intel Xeon).", "HSE06 levels in VASP, 4 runs (97 to 102 atoms): 112 to 153 s each on 16 vCPUs (AMD EPYC, Intel Xeon).", "r²SCAN optical spectrum in VASP, 4 runs (97 to 102 atoms): 346 to 620 s each on 16 vCPUs (AMD EPYC, Intel Xeon).", "melt and quench on the learned potential PET-MAD-S 1.6 (97 atoms): 2,787 s on 4 vCPUs (Intel Xeon)."]}